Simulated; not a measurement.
{"formula": "KVOF4", "space_group": "P2_1/c", "property": "dielectric response", "method": {"name": "r²SCAN perturbation theory, at 0 K", "program": "dft", "known_error": "In our tests against measurements, in r²SCAN, electronic permittivities under 5, in transition metals' compounds, were typically 10% off (4 crystals), and static ones under 20 were 4% off (85, mostly measured at room temperature)."}, "notes": ["The indices and the reflectance, at normal incidence, hold well below the gap and above the vibrations, and the polarisability is by Clausius and Mossotti's relation. A single permittivity is a mean over directions, and the single index and the reflectance follow from the mean electronic permittivity. The principal indices are listed lowest first, and the birefringence is their spread.", "Tensors have x along a and y in the plane of a and b, and a Born tensor is that of the atom at its site's listed position, with a row for each direction of the field. An element's sites are numbered in the structure's order.", "The listed frequencies are harmonic, at Γ and transverse, with each degenerate set given once. Stability away from Γ wasn't calculated.", "The remaining notes are on the crystal's structure and ground state.", "In a chromate or an alkali metal's vanadate, the gap in r²SCAN can be too wide, as four were by 15 to 23% in our tests."], "values": {"static_permittivity": 6.98, "electronic_permittivity": 2.35, "ionic_permittivity": 4.63, "refractive_index": 1.53, "principal_refractive_indices": [1.518, 1.528, 1.548], "birefringence": 0.029, "reflectance_below_the_gap": 0.044, "electronic_polarisability_Å3_per_formula_unit": 7.46, "static_permittivity_tensor": [[6.32, 0, 0.21], [0, 7.76, 0], [0.21, 0, 6.85]], "electronic_permittivity_tensor": [[2.31, 0, 0.02], [0, 2.34, 0], [0.02, 0, 2.39]], "born_charges_e": [{"site": "K", "mean": 1.29, "tensor": [[1.32, -0.06, 0.01], [0, 1.23, -0.01], [0.06, -0.05, 1.33]]}, {"site": "V", "mean": 3.73, "tensor": [[3.6, -0.28, 0.3], [-0.13, 3.8, 0.18], [0.21, 0.35, 3.79]]}, {"site": "O", "mean": -0.93, "tensor": [[-0.62, -0.21, 0.33], [-0.26, -0.87, 0.54], [0.38, 0.52, -1.3]]}, {"site": "F1", "mean": -0.98, "tensor": [[-1.3, 0.52, -0.35], [0.55, -0.95, 0.16], [-0.36, 0.17, -0.71]]}, {"site": "F2", "mean": -1.06, "tensor": [[-0.64, -0.06, -0.22], [-0.09, -1.09, -0.61], [-0.21, -0.66, -1.44]]}, {"site": "F3", "mean": -0.97, "tensor": [[-1.66, -0.31, 0.03], [-0.4, -0.68, 0.06], [0.05, 0.08, -0.58]]}, {"site": "F4", "mean": -1.08, "tensor": [[-0.7, 0.21, -0.09], [0.26, -1.45, 0.65], [-0.13, 0.72, -1.09]]}], "infrared_active_frequencies_cm-1": [46, 57, 73, 80, 88, 97, 109, 112, 122, 122, 126, 131, 143, 166, 175, 193, 195, 248, 250, 258, 286, 288, 317, 337, 338, 345, 347, 350, 350, 488, 495, 599, 611, 633, 634, 638, 660, 1064, 1074], "permittivity_that_each_adds": [0.94, 0.28, 0.0, 0.11, 0.47, 0.0, 0.45, 0.14, 0.1, 0.14, 0.15, 0.62, 0.14, 0.0, 0.12, 0.02, 0.01, 0.02, 0.02, 0.14, 0.04, 0.0, 0.06, 0.01, 0.02, 0.01, 0.0, 0.02, 0.0, 0.01, 0.01, 0.19, 0.07, 0.13, 0.02, 0.01, 0.14, 0.01, 0.03], "other_optical_frequencies_cm-1": [30, 41, 59, 62, 69, 76, 88, 92, 96, 103, 112, 123, 126, 127, 131, 145, 165, 171, 188, 195, 248, 249, 257, 284, 288, 324, 341, 344, 348, 348, 352, 353, 489, 496, 597, 621, 629, 633, 660, 681, 1067, 1069], "highest_polar_longitudinal_frequency_cm-1": 1100}, "measured": ["Measured: highest zone-centre phonon 1019 cm⁻¹ (Raman)."], "structure": {"cell": {"a": 5.516, "b": 13.474, "c": 5.453, "beta": 95.6}, "sites": [["K", "4e", 0.2284, 0.1196, 0.0134], ["V", "4e", 0.2924, 0.6452, 0.977], ["O", "4e", 0.2122, 0.5837, 0.2001], ["F", "4e", 0.0261, 0.7181, 0.8822], ["F", "4e", 0.2108, 0.5639, 0.7185], ["F", "4e", 0.396, 0.1078, 0.5322], ["F", "4e", 0.4226, 0.7434, 0.6424]], "relaxed_in": "r²SCAN", "starting_structure": "a calculated one from the Materials Project"}, "ground_state": {"method": "r²SCAN", "program": "dft", "energy_above_hull_meV_per_atom": 0, "magnetic_order": "none"}, "notes_on_the_results": {"notes": ["Of the 4.63 that the ions add to the mean permittivity, 0.94 comes from the vibration at 46 cm⁻¹ (kinetic energy 53% F and 36% K), 0.62 from that at 131 cm⁻¹ (75% K and 20% F) and 0.47 from that at 88 cm⁻¹ (47% K, 29% F, 12% V and 12% O). The polar vibrations' mean frequency, weighted by what each adds and taken over inverse squares, is 79 cm⁻¹.", "The lowest optical vibration's kinetic energy is 45% F, 26% V and 21% K, and the highest one's 74% O and 26% V.", "The structure's symmetry forbids piezoelectricity."]}, "run_times": {"this_property": ["r²SCAN DFPT Γ-point phonons, permittivity and Born charges with their ground state (28 atoms, 24 k-points, further k-points of its own for the field's response): 48 s on 16 vCPUs (AMD EPYC)."]}}